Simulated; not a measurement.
{"formula": "Y", "space_group": "P6_3/mmc", "property": "relaxed structure and ground state", "method": {"name": "B3LYP", "program": "dft", "in_general": "The crystal is relaxed with density functional theory in a plane-wave PAW code, using B3LYP, a hybrid functional that was fitted to molecules, with a fifth of exact exchange, with spin. DFT starts from a learned potential's guess (PET-MAD or PET-OMat) where that lies near the starting structure, and from the starting structure too where the guess goes far. A few collinear magnetic orders are tried wherever a moment survives, and the relaxation keeps the starting symmetry unless such an order lowers it. All this is at 0 K, for perfectly ordered crystals, without zero-point energy, spin–orbit coupling, a Hubbard U or long-range dispersion forces. Here r²SCAN relaxes each crystal first and searches its magnetic orders. B3LYP then relaxes it again on a coarser k-mesh, and its energy is corrected to the usual mesh by the change that r²SCAN shows between the two. In HSE06, where we tested it, that leaves an error of about 2 meV per atom in an insulator, and up to 20 in a metal. Where both functionals give a crystal no moments and a gap of over 0.15 eV, and r²SCAN shows that the coarser mesh displaces its structure, that is corrected in the same way."}, "notes": ["B3LYP began from r²SCAN's result, and ran on a coarser k-mesh. Its energy is corrected to the usual mesh by the change that r²SCAN shows between the two, which in a metal leaves it uncertain by 5 to 20 meV per atom."], "caution": "Some of these results are doubtful; see the notes after them.", "structure": {"cell": {"a": 3.668, "c": 5.872}, "sites": [["Y", "2c", "1/3", "2/3", 0.25]], "relaxed_in": "B3LYP", "starting_structure": "a measured one from the Crystallography Open Database", "before_relaxation": {"space_group": "P6_3/mmc", "cell": {"a": 3.651, "c": 5.747}, "sites": [["Y", "2c", "1/3", "2/3", 0.25]]}}, "values": {"volume_Å3_per_atom": 34.21, "density_g_per_cm3": 4.31, "band_gap_eV": 0.0, "magnetic_order": "ferromagnetic", "net_spin_moment_μB_per_formula_unit": 0.62, "largest_atomic_spin_moment_μB": 0.37}, "measured": ["Measured at an unlisted temperature: a = 3.647 Å and c = 5.731 Å (Spedding et al., Acta Crystallographica, 1956; COD 9010984). The relaxed volume is 3.6% larger.", "The calculation began from the structure of COD 1539818 (Journal of Nuclear Materials 2, 209, 1960)."], "notes_on_the_results": {"notes": ["Relaxed Y: space group P6_3/mmc, 2 atoms in the primitive cell, 34.21 Å³ per atom, 4.31 g/cm³", "Neighbours: Y has 12 Y (6 at 3.62 and 6 at 3.67 Å) [anticuboctahedron].", "Formation energy: not given.", "Magnetism: undecided, since its best parallel and opposed orders are too close to rank. The results here are for the one that is ferromagnetic, with a net moment of 0.62 μB per formula unit (μ₀M = 0.211 T). The moments within atomic spheres, whose radii are about 0.4 of each atom's shortest bond and so grow with it, are Y 0.37 μB. r²SCAN searched the magnetic orders from eight collinear starts, and its best with opposed spins was then relaxed in B3LYP too. In B3LYP that lies 13.0 meV per Y above parallel spins, give or take 20 on these k-meshes, which is too little to rank them. In r²SCAN itself, the best order with opposed spins lies 6.0 meV per Y above parallel spins. The real metal has no such moments.", "The d or f electrons can settle in several states. Started with a U on them, they end 39 meV per atom lower than from the usual start, which can lose such weak moments, before B3LYP moves any atom, and that state is given. The U with which the electrons were started isn't in the result. In a magnetic alloy or element, B3LYP has several states of the d orbitals, and one of lower symmetry may lie below this one. In our tests in HSE06 one did in four of eight such metals, by 0.04 to 0.21 eV per atom. Opposed spins can themselves lower the symmetry and reach such a state, so the difference between the two orders may be off by as much.", "r²SCAN had relaxed the crystal to 33.74 Å³ per atom.", "Band gap (B3LYP): none, so it is a metal."], "on_the_method": {"caveats": ["The U with which the electrons were started isn't in the result. In a magnetic alloy or element, B3LYP has several states of the d orbitals, and one of lower symmetry may lie below this one. In our tests in HSE06 one did in four of eight such metals, by 0.04 to 0.21 eV per atom. Opposed spins can themselves lower the symmetry and reach such a state, so the difference between the two orders may be off by as much."]}}, "run_times": {"this_calculation": ["r²SCAN single point, 9 runs: from 2 s (2 atoms, 1,008 k-points, light settings) to 84 s (4 atoms, 504 k-points, spin-polarised, light settings) on 4 vCPUs, summing to 3.4 min.", "r²SCAN single point, 3 runs (spin-polarised): from 12 s (4 atoms, 1,800 k-points) to 22 s (4 atoms, 576 k-points, light settings) on 16 vCPUs (AMD EPYC), summing to 50 s.", "r²SCAN relaxation (2 atoms, 1,764 k-points, spin-polarised, 4 steps): 30 s on 4 vCPUs (AMD EPYC).", "r²SCAN relaxation, 2 runs (spin-polarised): 16 s (2 atoms, 3,888 k-points, 3 steps) and 45 s (4 atoms, 1,944 k-points, 4 steps) on 16 vCPUs (Intel Xeon).", "B3LYP single point, 3 runs (spin-polarised): from 76 s (2 atoms, 968 k-points) to 6.8 min (4 atoms, 484 k-points) on 16 vCPUs (AMD EPYC), summing to 9.8 min.", "B3LYP single point (2 atoms, 968 k-points, spin-polarised): 2.9 min on 16 vCPUs (Intel Xeon).", "B3LYP relaxation (2 atoms, 968 k-points, spin-polarised, 3 steps): 4.3 min on 16 vCPUs (Intel Xeon).", "r²SCAN single point, 2 runs (2 atoms, spin-polarised): 12 s (968 k-points) and 40 s (3,888 k-points) on 4 vCPUs (Intel Xeon).", "B3LYP relaxation (4 atoms, 484 k-points, spin-polarised, 4 steps): 11 min on 16 vCPUs (AMD EPYC).", "Together these used 8.2 vCPU-hours."]}}